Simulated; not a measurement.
{"formula": "LaBiMn2O6", "space_group": "Pmc2_1", "property": "band gap and magnetic moments under pressure", "method": {"name": "r²SCAN+U (U = 1.7 eV on Mn), from cells of slightly less and more volume with the shape and atoms relaxed, at 0 K", "program": "dft", "known_error": "In our tests of r²SCAN on nine mostly stiff crystals without moments, the gap's dE/d ln V was on average 1.0 eV from the measured one and its dE/dP 7 meV per GPa, though a soft crystal's error per GPa can be many times that, and those tests say nothing of a magnet's slopes."}, "notes": ["The slopes leave out spin–orbit coupling, which can change them.", "The remaining notes are on the crystal's structure and ground state.", "In our tests on oxides, the gap in r²SCAN with a U missed measured ones by 0.5 eV on average, and was about as often too wide as too narrow.", "r²SCAN+U can choose the wrong magnetic order, or give one to a crystal that really has none."], "caution": "Some of these results are doubtful; see the notes after them.", "structure": {"cell": {"a": 7.655, "b": 5.497, "c": 5.834}, "sites": [["La", "2a", 0, 0.2396, 0], ["Bi", "2b", 0.5, 0.2589, 0.1255], ["Mn", "4c", 0.2519, 0.249, 0.5573], ["O", "2a", 0, 0.3286, 0.5736], ["O", "2b", 0.5, 0.1553, 0.5265], ["O", "4c", 0.2095, 0.0315, 0.2444], ["O", "4c", 0.2937, 0.4675, 0.8707]], "relaxed_in": "r²SCAN+U (U = 1.7 eV on Mn)", "starting_structure": "a calculated one from the Alexandria database"}, "values": {"gap_slope_with_pressure_meV_per_GPa": -60.2, "gap_slope_with_log_volume_eV": 8.36, "least_direct_gap_slope_with_log_volume_eV": 7.79, "log_moment_slope_with_log_volume": 0.16, "hydrostatic_bulk_modulus_GPa": 139}, "ground_state": {"method": "r²SCAN+U", "program": "dft", "energy_above_hull_meV_per_atom": 21, "band_gap_eV": 0.15, "band_gap_with_spin_orbit_eV": 0.15, "magnetic_order": "ferromagnetic"}, "notes_on_the_results": {"notes": ["With 1% less and more volume (steps of 0.01 in ln V), and the shape and atoms relaxed, in the same magnetic order, the pressure changes by +1.42 and −1.35 GPa, which is a bulk modulus of 139 GPa. Each 1% of volume changes a by 0.08%, b by 0.23% and c by 0.69%.", "The r²SCAN+U gap changes by −85 meV when squeezed and by +82 meV when stretched, so dE/d ln V is 8.36 eV and dE/dP is −60.2 meV per GPa.", "The least direct gap changes by −79 meV when squeezed and by +77 meV when stretched, so its dE/d ln V is 7.79 eV and its dE/dP is −56.2 meV per GPa.", "The integral of the spin density's size, which is 0.84 μB per atom, changes by −0.15% when squeezed and by +0.16% when stretched, so d ln m/d ln V is 0.16. The net moment doesn't change.", "Its elastic constants didn't settle whether the structure is mechanically stable, and these results are for it with its symmetry kept.", "The remaining notes are on the crystal's structure and ground state.", "The gap depends on the magnetic order: on the k-points of the final runs in r²SCAN+U, an order with opposed spins at +9.6 meV per Mn has a gap about 1.1 eV wider than the given order's."]}, "run_times": {"this_property": ["r²SCAN+U relaxation in a fixed cell, 6 runs (20 atoms, 160 k-points, spin-polarised): from 49 s (2 steps) to 2.5 min (6 steps) on 16 vCPUs, summing to 9.0 min.", "r²SCAN+U single point with band energies, 3 runs (20 atoms, 160 k-points, spin-polarised): from 76 s (bands at 117 k-points) to 2.4 min (bands at 183 k-points) on 16 vCPUs (Intel Xeon), summing to 5.8 min.", "Together these used 3.9 vCPU-hours."]}}